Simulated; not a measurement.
{"formula": "Sr2CmO4", "space_group": "Pbam", "property": "band gap", "method": {"name": "HSE06, without phonons or spin–orbit coupling", "program": "dft", "known_error": "We have no test on such magnets, and in our tests on four magnetic dioxides of actinides HSE06 missed the measured gap by 0.3 eV on average."}, "notes": ["Whether the gap is direct is judged in the zone of the magnetic cell, which is twice as large as the crystal's primitive cell and folds its bands.", "HSE06 with spin–orbit coupling isn't set up here for magnets.", "The remaining notes are on the crystal's structure and ground state.", "Nearly all the compounds of Cm from which the hull is built are copies of like elements' compounds, so a missing competing phase is likelier than usual.", "A partly filled 5f shell has several states in r²SCAN, and a calculation can end in one that is up to 0.1 eV per atom above the lowest, with another gap and another ranking of the magnetic orders.", "The ground state's moments on curium are the spins alone, without the orbital moments that spin–orbit coupling brings. The real moments on curium, and their order, may be quite different, or they may vanish.", "r²SCAN puts the filled 5f levels of curium too high and the empty ones too low, so the real gap may be much wider than r²SCAN's, as it was by 1.5 to 2 eV in our tests of three dioxides.", "r²SCAN can choose the wrong magnetic order, or give one to a crystal that really has none."], "values": {"band_gap_eV": 1.8, "gap_type": "indirect", "least_direct_gap_eV": 1.93, "band_gap_with_spin_orbit_eV": null}, "structure": {"cell": {"a": 6.169, "b": 10.082, "c": 3.627}, "sites": [["Sr", "4g", 0.0696, 0.3227, 0], ["Cm", "2b", 0, 0, 0.5], ["O", "4g", 0.2311, 0.0478, 0], ["O", "4h", 0.1368, 0.8085, 0.5]], "relaxed_in": "r²SCAN", "starting_structure": "a guess, made by putting other elements into another crystal's structure, with its cell estimated from like compounds, by learned potentials and a fit to DFT's volumes"}, "ground_state": {"method": "r²SCAN", "program": "dft", "energy_above_hull_meV_per_atom": 0, "band_gap_eV": 0.57, "band_gap_with_spin_orbit_eV": 0.68, "magnetic_order": "antiferromagnetic"}, "run_times": {"this_property": ["HSE06 single point with band energies, 2 runs (28 atoms, 18 k-points, bands at 6 k-points, spin-polarised): 10 to 15 min each on 16 vCPUs (Intel Xeon).", "PBEsol+U single point, 2 runs (28 atoms, 8 k-points, spin-polarised): 25 to 29 s each on 4 vCPUs (Intel Xeon).", "PBEsol+U search for the lowest filling of the orbitals (28 atoms, 8 k-points, spin-polarised, light settings): 16 s on 4 vCPUs (Intel Xeon).", "Together these used 6.7 vCPU-hours."]}}